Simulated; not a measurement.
{"formula": "Cs2Sb", "space_group": "Pnma", "property": "relaxed structure and ground state", "method": {"name": "PBEsol", "program": "dft", "in_general": "The crystal is relaxed with density functional theory in a plane-wave PAW code, using PBEsol, a GGA functional, with spin. DFT starts from a learned potential's guess (PET-MAD or PET-OMat) where that lies near the starting structure, and from the starting structure too where the guess goes far. A few collinear magnetic orders are tried wherever a moment survives, and the relaxation keeps the starting symmetry unless such an order lowers it. All this is at 0 K, for perfectly ordered crystals, without zero-point energy, spin–orbit coupling, a Hubbard U or long-range dispersion forces."}, "caution": "Some of these results are doubtful; see the notes after them.", "structure": {"cell": {"a": 16.222, "b": 6.437, "c": 10.79}, "sites": [["Cs", "4c", 0.0388, 0.25, 0.1432], ["Cs", "4c", 0.2154, 0.25, 0.8534], ["Cs", "4c", 0.2752, 0.25, 0.1885], ["Cs", "4c", 0.4479, 0.25, 0.8841], ["Sb", "4c", 0.1633, 0.25, 0.5036], ["Sb", "4c", 0.3396, 0.25, 0.5421]], "relaxed_in": "PBEsol", "starting_structure": "a measured one from the Crystallography Open Database", "before_relaxation": {"space_group": "Pnma", "cell": {"a": 15.985, "b": 6.319, "c": 10.995}, "sites": [["Cs", "4c", 0.0065, 0.25, 0.1743], ["Cs", "4c", 0.2044, 0.25, 0.9059], ["Cs", "4c", 0.2561, 0.25, 0.2398], ["Cs", "4c", 0.4393, 0.25, 0.9136], ["Sb", "4c", 0.1618, 0.25, 0.5629], ["Sb", "4c", 0.3436, 0.25, 0.5916]]}}, "values": {"volume_Å3_per_atom": 46.94, "density_g_per_cm3": 4.57, "formation_energy_eV_per_atom": -0.446, "band_gap_eV": 0.2, "least_direct_gap_eV": 0.2, "magnetic_order": "none"}, "measured": ["Measured at an unlisted temperature: a = 15.985 Å, b = 6.319 Å and c = 10.995 Å (Hirschle and Röhr, Zeitschrift für anorganische und allgemeine Chemie 626, 1992, 2000; COD 1526333). The relaxed volume is 1.4% larger. In the measured cell, the relaxed fractional coordinates put the farthest atom 0.65 Å from its measured place. One Cs atom's 8 nearest Cs in the measured crystal lie at a mean of 4.37 Å, and in the relaxed one the same atoms lie at a mean of 4.60 Å. One Sb atom's nearest Cs in the measured crystal lies at 3.57 Å, and in the relaxed one those two lie 3.70 Å apart. Either the calculation or the measurement may be at fault, since published coordinates are often much less sure than the cell."], "notes_on_the_results": {"notes": ["Relaxed Cs₂Sb: space group Pnma, 24 atoms in the primitive cell, 46.94 Å³ per atom, 4.57 g/cm³", "Neighbours: Cs1 has 4 Sb (1 at 3.80, 2 at 3.93 and 1 at 4.38 Å) and 7 Cs at 3.87 to 4.65 Å. Cs2 has 5 Cs at 3.68 to 4.24 Å and 6 Sb at 3.87 to 4.11 Å. Cs3 has 6 Cs at 3.68 to 4.65 Å and 6 Sb at 3.85 to 4.04 Å. Cs4 has 4 Sb (1 at 3.70, 2 at 3.91 and 1 at 4.09 Å) and 6 Cs at 3.79 to 4.41 Å. Sb1 has 1 Sb at 2.89 Å and 10 Cs at 3.70 to 4.38 Å. Sb2 has 1 Sb at 2.89 Å and 10 Cs at 3.80 to 4.09 Å.", "DFT ends in this structure from a learned potential's guess. From the starting structure it ends in a similar one, which isn't clearly lower.", "Formation energy: −0.446 eV per atom, from bcc Cs (space group Im-3m) and rhombohedral Sb (space group R-3m).", "Magnetism: no moments survive from a start with parallel spins.", "Band gap (PBEsol): 0.20 eV, direct, at Γ."]}, "run_times": {"this_calculation": ["PBEsol single point, 6 runs (24 atoms): from 10 s (12 k-points, light settings) to 39 s (8 k-points, spin-polarised) on 4 vCPUs (AMD EPYC), summing to 2.1 min.", "PBEsol relaxation, 5 runs (24 atoms): from 9 s (36 k-points, 2 steps) to 57 s (24 k-points, 17 steps) on 16 vCPUs, summing to 2.6 min.", "PBEsol single point with band energies, 2 runs (24 atoms, 24 k-points): 13 s (bands at 10 k-points) and 34 s (bands at 54 k-points) on 16 vCPUs (AMD EPYC).", "PBEsol single point with band energies, 3 runs (24 atoms, 24 k-points): from 23 s to 27 s (both of those: bands at 5 k-points) on 4 vCPUs (AMD EPYC), summing to 74 s.", "Together these used 68 vCPU-minutes."]}}